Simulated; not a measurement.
{"formula": "Mg3P2", "space_group": "Ia-3", "property": "thermal expansion", "method": {"name": "the quasi-harmonic approximation to first order (Grüneisen's relation), by finite displacements in r²SCAN", "program": "The DFT code for the forces and stresses, with our own scripts for the phonons and their sums", "known_error": "In our test of r²SCAN on 31 insulators without moments, mostly simple and all bonded in three dimensions, the mean coefficient near 300 K was typically 9% from the measured one, and nine in ten were within 20%."}, "notes": ["The phonons are frozen waves at one special wavevector, in a supercell of 80 atoms, with the crystal pulled and pushed by up to 0.8%.", "The modes and the stiffness are kept as at 0 K, so above 300 K a real crystal's coefficient usually rises further than these do.", "The full quasi-harmonic approximation, which lets the crystal soften as it swells and here, as a simplification, takes each frequency as a straight line in the strain, tends to overshoot in insulators.", "The listed modes are at the volume of 0 K, and their Grüneisen parameters are for pressure from all sides. A single mode's is less sure than a group's, above all at a low frequency.", "Left out are defects, melting and other changes of phase, and any anharmonicity beyond the modes' shift with strain.", "A mean coefficient is over the directions, and at one temperature unless a range is named. The bulk moduli are Reuss's bound. Those at 0 and 300 K are the static lattice's at those temperatures' volumes, so they have only the softening that comes from swelling. The modes are grouped by frequency, and their Grüneisen parameters are weighted by heat capacity. Those, the thermal pressures and any compliances are at the volume of 0 K with zero-point motion, and the mean coefficient is the thermal pressure over three times the modulus there.", "The remaining notes are on the crystal's structure and ground state.", "The gap in r²SCAN is typically 20 to 30% too narrow, by our tests."], "values": {"mean_linear_expansion_at_300_K_1e-6_per_K": 9.5, "mean_linear_expansion_by_temperature_1e-6_per_K": {"100 K": 3.4, "200 K": 7.8, "300 K": 9.5, "400 K": 10.1, "500 K": 10.5, "700 K": 10.8, "1000 K": 11.0, "1300 K": 11.0}, "mean_linear_expansion_from_300_to_1000_K_1e-6_per_K": 10.6, "fully_quasi_harmonic_expansion_at_300_K_1e-6_per_K": 9.8, "mean_gruneisen_parameter_at_300_K": 1.02, "mean_frequency_by_third_of_the_modes_cm-1": {"lowest": 144, "middle": 244, "highest": 341}, "gruneisen_parameter_by_third_of_the_modes": {"lowest": 0.3, "middle": 1.3, "highest": 1.6}, "part_of_mean_expansion_by_third_of_the_modes_1e-6_per_K": {"lowest": 1.0, "middle": 4.0, "highest": 4.4}, "thermal_pressure_at_300_K_MPa_per_K": 1.7, "zero_point_swelling_percent_of_volume": 0.69, "volume_at_300_K_Å3_per_atom": 21.91, "density_at_300_K_g_per_cm3": 2.04, "static_bulk_modulus_GPa": 62, "bulk_modulus_at_0_K_GPa": 60, "bulk_modulus_at_300_K_GPa": 60, "heat_capacity_at_constant_pressure_at_300_K_J_per_K_mol_atoms": 22.3, "specific_heat_at_300_K_J_per_g_K": 0.825, "calculated_wavevectors": [{"at": "N", "modes_as_cm-1_and_gruneisen_parameter": [[67, -0.5], [67, -0.5], [84, 0.2], [84, 0.2], [95, -0.3], [95, -0.3], [110, -0.3], [110, -0.3], [113, -0.2], [113, -0.2], [118, 0.0], [118, 0.0], [124, 0.1], [124, 0.1], [129, 0.0], [129, 0.0], [138, 0.3], [138, 0.3], [146, 0.4], [146, 0.4], [151, 0.0], [151, 0.0], [155, 0.5], [155, 0.5], [156, 0.4], [156, 0.4], [167, 0.3], [167, 0.3], [170, 0.73], [170, 0.73], [174, 0.44], [174, 0.44], [191, 0.95], [191, 0.95], [193, 1.03], [193, 1.03], [194, 1.08], [194, 1.08], [199, 1.12], [199, 1.12], [202, 1.13], [202, 1.13], [205, 1.02], [205, 1.02], [207, 1.26], [207, 1.26], [212, 0.99], [212, 0.99], [215, 0.98], [215, 0.98], [217, 1.04], [217, 1.04], [219, 1.09], [219, 1.09], [223, 1.27], [223, 1.27], [224, 1.13], [224, 1.13], [229, 1.19], [229, 1.19], [244, 1.35], [244, 1.35], [259, 1.45], [259, 1.45], [262, 1.33], [262, 1.33], [269, 1.57], [269, 1.57], [270, 1.39], [270, 1.39], [276, 1.51], [276, 1.51], [283, 1.51], [283, 1.51], [287, 1.54], [287, 1.54], [292, 1.65], [292, 1.65], [293, 1.59], [293, 1.59], [297, 1.52], [297, 1.52], [302, 1.33], [302, 1.33], [307, 1.44], [307, 1.44], [312, 1.71], [312, 1.71], [317, 1.75], [317, 1.75], [319, 1.66], [319, 1.66], [327, 1.66], [327, 1.66], [330, 1.78], [330, 1.78], [337, 1.77], [337, 1.77], [339, 1.66], [339, 1.66], [341, 1.67], [341, 1.67], [344, 1.76], [344, 1.76], [347, 1.74], [347, 1.74], [353, 1.65], [353, 1.65], [356, 1.57], [356, 1.57], [357, 1.57], [357, 1.57], [365, 1.36], [365, 1.36], [373, 1.25], [373, 1.25], [392, 1.31], [392, 1.31], [402, 1.22], [402, 1.22]]}]}, "measured": ["Measured: density 2.06 g/cm³ (anti-Mn2O3 type, 298 K).", "Measured: density 2.055 g/cm³.", "Measured: volume 21.65 Å³/atom (diffraction)."], "structure": {"cell": {"a": 12.011}, "sites": [["Mg", "48e", 0.1038, 0.1362, 0.6299], ["P", "8a", 0, 0, 0], ["P", "24d", 0.2737, 0, 0.25]], "relaxed_in": "r²SCAN", "starting_structure": "a measured one from the Crystallography Open Database"}, "ground_state": {"method": "r²SCAN", "program": "dft", "energy_above_hull_meV_per_atom": 0, "magnetic_order": "none"}, "notes_on_the_results": {"notes": ["As a check, another set that samples the zone more coarsely (one special wavevector, in a supercell of 80 atoms) gives a mean coefficient of 9.3 × 10⁻⁶/K and a mean Grüneisen parameter of 1.00, both at 300 K. Both sets were chosen by the learned potentials PET-OMAD and PET-MAD, which give 9.9 and 9.6 × 10⁻⁶/K for the mean coefficient at 300 K, on structures that the potentials relaxed and DFT didn't.", "In the coarser set of wavevectors, the Grüneisen parameters of the groups of modes differ by up to 0.04, and their mean frequencies by up to 1%.", "Modes with a negative Grüneisen parameter cancel 2% of what the rest adds to the mean coefficient. In the coarser set that share is 7%.", "In DFT the crystal has no imaginary mode at the wavevectors that were calculated for these numbers, near the volume that zero-point motion gives it. It is stable throughout the zone in the learned potentials PET-OMAD, PET-MAD and PET-OMat, on structures that the potentials relaxed and DFT didn't.", "A separate calculation of its harmonic spectrum, by frozen waves, found no imaginary mode at its own wavevectors."]}, "run_times": {"this_property": ["The learned potential PET-OMAD, relaxation, and quasi-harmonic phonons in supercells (40-atom unit cell): 40 s on 16 vCPUs (AMD EPYC).", "The learned potential PET-MAD, relaxation, and quasi-harmonic phonons in supercells (40-atom unit cell): 54 s on 16 vCPUs (AMD EPYC).", "The learned potential PET-OMat, relaxation, and quasi-harmonic phonons in supercells (40-atom unit cell): 39 s on 16 vCPUs (AMD EPYC).", "r²SCAN single point, 14 runs (40 atoms, 3×3×3 k-mesh): 12 to 19 s each on 4 vCPUs (AMD EPYC), summing to 3.5 min.", "r²SCAN single point, 72 runs (80 atoms): from 35 s (16 k-points) to 81 s (18 k-points) on 16 vCPUs (AMD EPYC), summing to 72 min.", "Together these used 20 vCPU-hours."]}}